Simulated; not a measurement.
{"formula": "Sn2O3", "space_group": "R-3", "property": "point defect", "of": {"defect": "interstitial H"}, "method": {"name": "r²SCAN+rVV10 supercell at one k-point, searched from several starting structures in PBEsol, corrected for its size, and set against HSE06's band edges", "program": "VASP 6.6.1, with our DFT code for the band edges and the permittivity, and pydefect 0.10.1 for the correction", "known_error": "Hydrogen's levels were 0.07 eV from measured ones on average in eight semiconductors, though in wide gaps it came out deep where a shallow state is also seen; formation energies were 0.5 eV off for Schottky and Frenkel pairs, nearly all in halides, and a like calculation of neutral oxygen vacancies was 0.8 eV off."}, "notes": ["Charges from +1 to −1 were calculated, in a supercell of 60 atoms whose images lie 10.6 Å apart. There, at one mean-value k-point, away from Γ, VASP relaxed eleven defect structures with PBEsol, and then, with r²SCAN+rVV10, the best at each charge that the defect held. A relaxation stops, often at its first step in the second functional, once it is predicted to gain under 4 meV more in the first or 8 meV in the second, and that gain is counted. One that runs out of steps may have up to 50 meV left. The size correction (after Kumagai and Oba) uses a static permittivity of 7.6 to 10.1 by axis.", "Only its likeliest places were calculated, so a lower one may have been missed. Only the nearest neighbours are listed, so longer bonds may be left out. HSE06 often makes so wide a gap too narrow, by a few tenths of an eV or, in the widest, by over 2 eV, so levels may lie further from one edge or both than is given, and one just inside the true gap may be missed. The edges' error also passes into the formation energies of charged states, and of those with a shallow or localised carrier.", "The remaining notes are on the crystal's structure and ground state.", "The gap in r²SCAN+rVV10 is typically 20 to 30% too narrow, by our tests."], "caution": "The crystal's structure or ground state is in some doubt; see the notes after the results.", "structure": {"cell": {"a": 5.314, "c": 20.602}, "sites": [["Sn", "6c", 0, 0, 0.1072], ["Sn", "6c", 0, 0, 0.3331], ["O", "18f", 0.0009, 0.3472, 0.0541]], "relaxed_in": "r²SCAN+rVV10", "starting_structure": "a calculated one from the Open Quantum Materials Database"}, "values": {"host_band_gap_eV": 3.21, "stable_charges": [1, -1], "transition_levels": [{"charges": "+1/-1", "above_valence_band_eV": 1.87, "below_conduction_band_eV": 1.34}], "formation_energy_with_fermi_level_at_valence_band_top_eV": {"+1": -0.02, "0": 2.28, "-1": 3.71}, "formation_energy_with_fermi_level_in_mid_gap_eV": 1.58, "growth_for_these_energies": {"favours_the_defect": "most", "chemical_potentials_from_elements_at_0_K_eV": {"H": -0.71}, "in_equilibrium_with": ["H₂ gas at 1000 K and 1 bar"]}, "capture_of_a_carrier": {"charge_before": 0, "captures": "electron", "zero_phonon_line_eV": 1.78, "relaxation_energy_eV": 0.79, "mean_phonon_energy_meV": 33, "huang_rhys_factor": 23.6, "classical_barrier_to_nonradiative_capture_eV": 0.31, "emission_peak_if_radiative_eV": 0.99, "emission_width_at_300_K_eV": 0.51}}, "ground_state": {"method": "r²SCAN+rVV10", "program": "our DFT code", "energy_above_hull_meV_per_atom": 85, "magnetic_order": "none"}, "notes_on_the_results": {"notes": ["Aligned by the mean electrostatic potential, HSE06's valence-band top lies 0.26 eV below r²SCAN+rVV10's, and its conduction-band bottom 0.31 eV above r²SCAN+rVV10's, whose gap is 2.64 eV with the supercell's settings. These values leave out spin–orbit coupling, which hardly changes the ground state's gap. Unless it is said below, a deep level stays put while those edges move, so its depth changes by that edge's shift.", "The level (+1/−1) takes more than one electron at once (negative U), and there the charge 0 lies 0.43 eV higher.", "At a charge of +1, it has 1 O at 0.99 Å. At a charge of −1, it has 1 Sn at 1.89 Å.", "At a charge of 0 the defect can capture an electron from the conduction-band bottom, which frees 1.78 eV. The atoms then move, by 4.4 amu^½ Å in mass-weighted distance, and give 0.79 eV to phonons, so the emission peaks at 0.99 eV. Of that relaxation, 0.22 eV is the correction for the cell's size, mostly for the ions' polarisation beyond it. The motion and its forces are only those within the cell. By the forces that set off that motion, the phonons' mean energy is 33 meV, and so the Huang–Rhys factor is 24. That makes the band 0.38 eV wide at half its height in the cold, and 0.51 eV at 300 K. The two states' parabolas cross 0.31 eV up, which is the classical barrier to capture without light. Any error in HSE06's gap passes into these energies. This capture is at the level (0/−1), 1.44 eV above the valence-band top and 1.78 eV below the conduction-band bottom. That isn't among the levels above, since the state at a charge of 0 misses being stable by 0.43 eV where it comes nearest. In that state, with one unpaired electron and 61% of the atoms' spin on two Sn and one H, it has 2 Sn at 1.98 Å. Stiff modes rule the phonons' mean energy, so the Huang–Rhys factor is a lower bound. In our tests in GaN, this method's emission peaks were 0.15 to 0.9 eV too low.", "H₂ is taken as no richer than at 1000 K and 1 bar, and all else is at 0 K. Steam and hydrogen's other gaseous compounds are counted only as solids at 0 K, so in a crystal that hydrogen reduces easily the true formation energy is higher. With the Fermi level less than 0.02 eV above the valence-band top its energy is below zero, so it would form until it had pushed the Fermi level back.", "The remaining notes are on the crystal's structure and ground state.", "Only estimates put some other structures of this formula higher, so one may still be lower. They rest partly on a stored DFT result in our DFT code's r²SCAN, shifted by a fit to the scale of our DFT code's r²SCAN+rVV10, and partly on a structure that a learned potential relaxed, and DFT didn't."]}, "run_times": {"this_property": ["Our DFT code, r²SCAN single point, 2 runs (10 atoms): 5 s (81 k-points) and 8 s (245 k-points) on 4 vCPUs (Intel Xeon).", "Our DFT code, r²SCAN single point with band energies, 4 runs (10 atoms): from 4 s (128 k-points, bands at 4 k-points) to 9 s (81 k-points, bands at 69 k-points) on 4 vCPUs, summing to 27 s.", "Our DFT code, HSE06 single point with band energies (10 atoms, 81 k-points, bands at 3 k-points): 69 s on 16 vCPUs (AMD EPYC).", "Our DFT code, r²SCAN DFPT Γ-point phonons, permittivity and Born charges with their ground state (10 atoms, 81 k-points, further k-points of its own for the field's response): 35 s on 4 vCPUs (Intel Xeon 6975P-C).", "pydefect, finite-size charge corrections, 13 runs: 2 to 3 s each on 4 vCPUs, summing to 31 s.", "Its runs, timed or not, include those on the perfect crystal, and any on an element, but not those behind its hull of competing phases."]}}